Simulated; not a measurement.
{"formula": "Rb2NbF6", "space_group": "P-3m1", "property": "lattice thermal conductivity", "of": {"temperature_K": 300}, "method": {"name": "the phonons' Boltzmann equation with three-phonon, four-phonon and isotope scattering but none by spins, and wave-like tunnelling between branches, on forces from r²SCAN", "program": "The DFT code, phono3py 4.13 and FourPhonon 1.3, with our own scripts for the force constants", "known_error": "Our test against measurement left out runs that failed such a check."}, "notes": ["The forces are those of the antiferromagnetic state that was calculated, at 0 K. Heat that the spins carry is left out, and so is their scattering of phonons. That scattering would lower the lattice's part, above all where the spins are disordered. In our test at 300 K, MnF₂, MnO and MnTe, and NiO and Fe₂O₃ with a U, came out at 0.7 to 1.4 times their measured conductivities, but Cr₂O₃ at 3.4 times.", "Wavevectors q are in the reciprocal axes of the conventional cell.", "The remaining notes are on the crystal's structure and ground state.", "r²SCAN can choose the wrong magnetic order, or give one to a crystal that really has none."], "caution": "Some of these results are doubtful; see the notes after them.", "structure": {"cell": {"a": 6.148, "c": 4.616}, "sites": [["Rb", "2d", "1/3", "2/3", 0.297], ["Nb", "1a", 0, 0, 0], ["F", "6i", 0.1605, 0.8395, 0.7807]], "relaxed_in": "r²SCAN", "starting_structure": "a measured one from the Crystallography Open Database"}, "values": {"conductivity_W_per_m_K": null}, "ground_state": {"method": "r²SCAN", "program": "dft", "energy_above_hull_meV_per_atom": 0, "magnetic_order": "antiferromagnetic"}, "notes_on_the_results": {"notes": ["The conductivity isn't settled, since the fitted force constants miss the harmonic forces by 6.1%, where the limit is 5%. That is a failure of the fit, which in a magnet or a metal can come of the electrons changing their state as the atoms move.", "The fitted force constants miss the cubic forces by 29.1%, where the limit is 25%. That is a failure of the fit, which in a magnet or a metal can come of the electrons changing their state as the atoms move. Its phonons' widths are on average 12.4% of their frequencies, where we trust this perturbation theory only up to 8%. Without four-phonon scattering, whose calculated rates are unsure once they are so high, the mean width would be 4.8%. The solution itself came to 0.76 W/(m K), as a mean over directions. That and the figures below may be far off, and count as no values. In our tests, crystals that were too anharmonic mostly came out at 0.4 to 0.9 times their measured conductivities, but CuI at 4 times. The force constants were fitted to the forces in 52 randomly displaced supercells, with Born charges found by perturbation theory with PBEsol+U, on the crystal as relaxed in that, with a U of 3.5 eV on Nb.", "By direction, the solution came to 0.76 W/(m K) in the plane of a and b, and 0.74 along c.", "The heat capacity is 2.20 MJ/(m³ K). In displacements as large as classical thermal motion's, the cubic forces are 23% of the harmonic ones. The strongest bonds set that figure, which says little of a loosely held atom. Over all the modes, most of which carry little heat, the phonons' widths are on average 12.4% of their frequencies, and would be 4.8% without four-phonon scattering. Four-phonon collisions make 30% of the scattering of those that carry the heat.", "Half of the heat is carried by phonons below 47 cm⁻¹, and nine tenths below 393, in a spectrum that reaches 598 and whose widest gap runs from 278 to 349. Half is carried by free paths of over 2.8 nm, in modes that hold 2.5% of the heat capacity. Half is carried by phonons that are faster than 1.8 km/s, and half by those that live longer than 1.6 ps. These medians follow whichever modes still carry the heat, so more scattering can raise them.", "By frequency, in steps of 100 cm⁻¹ from zero, the shares of the heat are 75, 6, 4, 5, 2 and 7%. By branch, counted from the lowest at each wavevector, the first 6 carry 20, 25, 16, 4, 1 and 1%, and the other 21 together 32%.", "These are the 8 modes with the largest shares of the heat on this mesh of 1,053 wavevectors, each with its number of equivalent wavevectors, its frequency, speed and lifetime, and their joint share: branch 3 at q = (1/9, 0, 0), ×6, 24 cm⁻¹, 3.4 km/s, 7.8 ps, 5.3%; branch 3 at q = (0, 1/9, 1/13), ×6, 32 cm⁻¹, 3.5 km/s, 5.1 ps, 3.0%; branch 2 at q = (1/9, 0, 0), ×6, 14 cm⁻¹, 2.0 km/s, 8.8 ps, 2.2%; branch 3 at q = (1/9, 0, 1/13), ×6, 31 cm⁻¹, 3.3 km/s, 4.2 ps, 2.1%; branch 3 at q = (0, 0, 1/13), ×2, 18 cm⁻¹, 3.2 km/s, 11 ps, 1.9%; branch 1 at q = (1/9, 0, 0), ×6, 12 cm⁻¹, 1.8 km/s, 8.1 ps, 1.6%; branch 2 at q = (1/9, 1/9, 1/13), ×12, 25 cm⁻¹, 2.0 km/s, 3.9 ps, 1.3%; branch 1 at q = (1/9, 0, 1/13), ×6, 15 cm⁻¹, 1.9 km/s, 6.7 ps, 1.2%. The modes nearest Γ also stand for the longer waves that the mesh misses, so their shares, and those of the lowest frequencies, depend on the mesh. The four-phonon rates are sampled at random, so the lifetime and share of a mode that is scattered mostly that way can be far off.", "It would be 62% higher without four-phonon scattering, the same with one isotope of each element, and the same by relaxation times, which treat every collision as resisting the flow. The rise without four-phonon scattering is more than those collisions' share suggests, partly since it rests on modes with little other scattering, which are sampled coarsely. Tunnelling between modes gives 34% of it, or 0.26 W/(m K), which is left out of the shares of the heat above. Our own correction for the longest sound waves, which phono3py's mesh samples poorly, gives 6% of the conductivity. In grains of 100 nm, whose walls scatter every phonon, it is 0.72 W/(m K), or 95% as much. That includes 0.26 W/(m K) of tunnelling, which was calculated again with the walls' scattering added to the modes' widths. Of the heat in those grains, tunnelling aside, half is carried below 50 cm⁻¹ and nine tenths below 398, and the lowest three branches carry 59%. With tunnelling, the conductivity within such a grain is 0.73 W/(m K) along a, 0.73 along b and 0.71 along c. Tunnelling isn't calculated again for the mean values without four-phonon scattering and with one isotope of each element, but is held at 0.26 W/(m K).", "By the fitted force constants, the lowest optical mode at Γ is 40 cm⁻¹, moving the atoms mostly perpendicular to c, with 100% of its kinetic energy on F; and the lowest mode of the waves that double the cell, at M, is 44 cm⁻¹, moving the atoms mostly perpendicular to c, with 37% of its kinetic energy on Rb, 32% on F and 31% on Nb. Under 40 cm⁻¹ the fit can be off by tens of cm⁻¹, and can hide a weak instability. A mode can be low because its atoms are heavy, so these shares needn't show which atom is held most loosely.", "At 300 K its phonons are strongly damped. Heat then also shifts their frequencies, which is left out, and can change the value by a third or more.", "A separate calculation of its harmonic spectrum, by frozen waves, found no imaginary mode at its own wavevectors.", "The remaining notes are on the crystal's structure and ground state.", "Learned potentials relaxed some other structures of this formula and put them higher, and DFT didn't calculate them, so one may still be lower.", "Without a U, the gap in r²SCAN of a compound with moments on an open d shell can be several times too narrow."]}, "run_times": {"this_property": ["Drawing of randomly displaced supercells: 1 s on 4 vCPUs (Intel Xeon).", "r²SCAN single point, 56 runs (spin-polarised): from 29 s (54 atoms, 2×2×2 k-mesh) to 3.3 min (90 atoms, 6 k-points) on 16 vCPUs, summing to 74 min.", "PBEsol+U single point, 5 runs (18 atoms, spin-polarised): from 8 s (18 k-points, light settings) to 17 s (144 k-points) on 4 vCPUs (AMD EPYC), summing to 52 s.", "PBEsol+U search for the lowest filling of the orbitals, 2 runs (18 atoms, 9 k-points, spin-polarised, light settings): 4 to 22 s each on 4 vCPUs (AMD EPYC).", "PBEsol+U relaxation (18 atoms, 36 k-points, spin-polarised, 5 steps): 16 s on 4 vCPUs (AMD EPYC).", "PBEsol+U single point with band energies, 2 runs (18 atoms, 144 k-points, spin-polarised): 13 s (bands at 47 k-points) and 14 s (bands at 48 k-points) on 16 vCPUs (AMD EPYC).", "PBEsol+U DFPT permittivity and Born charges with their ground state (18 atoms, 75 k-points, 144-point k-mesh for the field's response in a reduced basis, spin-polarised): 2.2 min on 16 vCPUs (AMD EPYC).", "phono3py and FourPhonon, phonon Boltzmann transport with three-phonon scattering and randomly sampled four-phonon processes, after a fit of force constants to given forces (9 atoms, 1,053 three-phonon q-points): 3.1 min on 16 vCPUs (Intel Xeon).", "Together these used 21 vCPU-hours."]}}